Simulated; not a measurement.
{"formula": "Y4Rh", "space_group": "I4/m", "property": "a calculation that gave no result", "of": {"calculation": "the spins' linear response", "settings": {"transition": "Néel", "functional": "r2SCAN"}}, "method": {"name": "the spins' linear response, for the crystal as relaxed in r²SCAN", "program": "dft"}, "caution": "The crystal's structure or ground state is in some doubt; see the notes after the results.", "structure": {"cell": {"a": 8.873, "c": 3.57}, "sites": [["Y", "8h", 0.2435, 0.4274, 0], ["Rh", "2a", 0, 0, 0]], "relaxed_in": "r²SCAN", "starting_structure": "a calculated one from the Alexandria database"}, "ground_state": {"method": "r²SCAN", "program": "dft", "energy_above_hull_meV_per_atom": 70, "magnetic_order": "antiferromagnetic"}, "notes_on_the_results": {"notes": ["The calculation in r²SCAN gave no ordering temperature. The response couldn't be completed, as happens where a moment dies on the finer mesh or the state is unstable, so there are no values.", "The remaining notes are on the crystal's structure and ground state.", "Another structure of this formula, one built by analogy with a form of Nd₄Rh, in space group Pm, lies 43 meV per atom below the crystal.", "DFT often gives a metal weak moments that the real one lacks, so this one's may not be real."]}, "run_times": {"this_calculation": ["r²SCAN single point (10 atoms, 72 k-points, spin-polarised, light settings): 9 s on 4 vCPUs (AMD EPYC).", "r²SCAN single point with exchange couplings, stopped by an error (10 atoms, 324 k-points, spin-polarised): 1.9 min on 16 vCPUs (Intel Xeon).", "Together these used 31 vCPU-minutes."]}}